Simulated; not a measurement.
{"formula": "SrBiOsO6", "space_group": "P-31c", "property": "Mössbauer parameters", "of": {"nucleus": "189Os"}, "method": {"name": "r²SCAN", "program": "dft", "known_error": "These runs use the DFT code's usual PAW data, as the ground state did."}, "notes": ["The parameters are for atoms at rest. Velocities are for the γ ray of 36.2 keV. The coupling is eQVzz, for the ground level's tabulated quadrupole moment Q of +860 mb (Stone, IAEA, INDC(NDS)-0833, 2021).", "The hyperfine field rests on the calculated magnetic order, leaves out its orbital and dipolar parts, which can be as large, and isn't given as a value. It has hardly been tested at this nucleus, and may be several times off.", "The isomer shift is against a source of ¹⁸⁹Ir, from the density at the nucleus by a straight line that is fitted to the measured shifts of 5 sites. So few sites, none of them in an alloy, make the known error itself unsure, and three of them are complex ions, which we calculated in salts of our own choice. We haven't compared this nucleus's calculated couplings with measured ones.", "Spin–orbit coupling is left out, which can move the gradients at and beside Bi and Os. In our tests it moved some heavy elements' by next to nothing, and Bi's in Bi₂Se₃ by over half.", "The gradients are those of the magnetic state, whose order, uneven filling of the orbitals or slight distortion can give a site a gradient or an asymmetry that the structure's symmetry forbids.", "The gradient at Os depends on how its open d shell is filled, which spin–orbit coupling, left out here, can change. In our tests on four salts of Fe with nearly degenerate d orbitals, the splittings were mostly 1.6 to 3 times too large.", "The remaining notes are on the crystal's structure and ground state.", "Without a U, r²SCAN can turn an insulating oxide or halide with moments into a metal.", "The magnetic orders were compared without spin–orbit coupling, which is strong on Os, and can change which is lowest.", "r²SCAN can give a metal moments that are too large, or that the real one lacks, and can choose the wrong order."], "caution": "The crystal's structure or ground state is in some doubt; see the notes after the results.", "structure": {"cell": {"a": 5.592, "c": 10.158}, "sites": [["Sr", "2b", 0, 0, 0], ["Bi", "2c", "1/3", "2/3", 0.25], ["Os", "2d", "2/3", "1/3", 0.25], ["O", "12i", 0.0486, 0.3899, 0.6447]], "relaxed_in": "r²SCAN", "starting_structure": "a calculated one from the Alexandria database"}, "values": {"sites": {"Os": {"isomer_shift_mm_per_s": -1.38, "quadrupole_coupling_mm_per_s": 8.27, "Vzz_1e21_V_per_m2": 11.6, "asymmetry": 0, "Vzz_axis": "along c", "contact_hyperfine_field_T": null}}}, "ground_state": {"method": "r²SCAN", "program": "dft", "energy_above_hull_meV_per_atom": 24, "magnetic_order": "ferromagnetic", "kind_of_order_is_decided_in_this_method": false}, "notes_on_the_results": {"notes": ["At Os the calculation gives a contact hyperfine field of −45.7 T, counted as positive along the crystal's net spin moment.", "By Löwdin's projections in the DFT code, Os's d orbitals hold 5.55 electrons, and dxy + dx²−y² − (dxz + dyz)/2 − dz² is +0.05, with z along the axis of Vzz. These counts move charge from anions to cations, so they compare only between sites with like neighbours, and to about 0.03 electron. A positive imbalance makes Vzz more positive, but uneven p orbitals, which aren't counted, often outweigh it.", "The remaining notes are on the crystal's structure and ground state.", "The magnetic order is undecided, since the lowest states are too close to rank with confidence.", "The Os ions lie on a symmetry axis and, by a rough count from the net moment, may have their d level partly filled. Uniform strains that split it led to no clearly lower state, but no run started from a Jahn–Teller distortion that alternates from ion to ion. So r²SCAN could have missed a gap that needs such a distortion, or an order of the orbitals or charges."]}, "run_times": {"this_property": ["r²SCAN single point with electric field gradients (18 atoms, 1,008 k-points, spin-polarised): 4.1 min on 4 vCPUs (Intel Xeon).", "r²SCAN single point with electric field gradients on a coarser k-mesh as a check (18 atoms, 405 k-points, spin-polarised): 2.6 min on 4 vCPUs (Intel Xeon).", "r²SCAN single point (18 atoms, 384 k-points, spin-polarised): 65 s on 16 vCPUs (Intel Xeon).", "Together these used 44 vCPU-minutes."]}}